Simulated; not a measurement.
{"formula": "RbMnO2", "space_group": "P-1", "property": "magnetic ordering temperature, exchange couplings and magnons", "method": {"name": "r²SCAN linear response, with a classical Monte Carlo", "program": "The DFT code and UppASD 6.0.2"}, "notes": ["These values belong to the calculated collinear order, which may well not be the real one, and another order would have others.", "The spins are turned slightly, with all the electrons free to relax, and the energy is mapped on E = −Σ J e·e over pairs of unit vectors, so a positive J favours parallel spins.", "The response leaves out the U with which the crystal was relaxed.", "The model leaves out anisotropy, which can hold a collinear order against a small gain.", "The Curie–Weiss temperature is much rougher than an ordering temperature, and can have the wrong sign where couplings compete.", "A coupling's neighbours are the number of such pairs that an atom of its first site has, on average.", "With the same couplings, quantum spins S would have mean-field and Curie–Weiss temperatures (S + 1)/S times as large as these classical ones.", "An element's sites are numbered as they come in the structure.", "The remaining notes are on the crystal's structure and ground state.", "In our tests on oxides, the gap in r²SCAN with a U missed measured ones by 0.5 eV on average, and was about as often too wide as too narrow.", "r²SCAN+U can choose the wrong magnetic order, or give one to a crystal that really has none."], "caution": "Some of these results are doubtful; see the notes after them.", "structure": {"cell": {"a": 6.564, "b": 7.725, "c": 8.498, "alpha": 77.54, "beta": 88.49, "gamma": 78.83}, "sites": [["Rb", "2i", 0.0191, 0.457, 0.2673], ["Rb", "2i", 0.1535, 0.1113, 0.6185], ["Rb", "2i", 0.1724, 0.1291, 0.0288], ["Mn", "2i", 0.4016, 0.6729, 0.0487], ["Mn", "2i", 0.404, 0.6764, 0.3816], ["Mn", "2i", 0.4156, 0.6777, 0.7144], ["O", "2i", 0.2128, 0.763, 0.2007], ["O", "2i", 0.2277, 0.7686, 0.5365], ["O", "2i", 0.2284, 0.7772, 0.8626], ["O", "2i", 0.3888, 0.3807, 0.4464], ["O", "2i", 0.3897, 0.382, 0.1075], ["O", "2i", 0.3968, 0.3734, 0.7794]], "relaxed_in": "r²SCAN+U (U = 1.7 eV on Mn)", "starting_structure": "a calculated one from the Materials Project"}, "values": {"neel_temperature_K": null, "mean_field_temperature_K": null, "curie_weiss_temperature_K": -395, "model_keeps_the_order": false, "magnon_bandwidth_meV": null, "mean_spins_with_what_they_induce_μB": {"Mn1": 3.94, "Mn2": 3.93, "Mn3": 3.93}, "chief_couplings": [{"pair": "Mn1–Mn3", "distance_Å": 2.83, "neighbours": 1, "spins": "opposed", "J_meV": -22.1}, {"pair": "Mn1–Mn3", "distance_Å": 3.06, "neighbours": 1, "spins": "parallel", "J_meV": -29.5}, {"pair": "Mn1–Mn3", "distance_Å": 7.17, "neighbours": 1, "spins": "opposed", "J_meV": -0.04}, {"pair": "Mn1–Mn3", "distance_Å": 7.17, "neighbours": 1, "spins": "parallel", "J_meV": 0.01}, {"pair": "Mn2–Mn3", "distance_Å": 2.83, "neighbours": 1, "spins": "opposed", "J_meV": -24.2}, {"pair": "Mn2–Mn3", "distance_Å": 3.03, "neighbours": 1, "spins": "opposed", "J_meV": -28.5}, {"pair": "Mn2–Mn3", "distance_Å": 5.24, "neighbours": 1, "spins": "opposed", "J_meV": -0.6}, {"pair": "Mn1–Mn2", "distance_Å": 2.84, "neighbours": 1, "spins": "opposed", "J_meV": -23.3}, {"pair": "Mn1–Mn1", "distance_Å": 3.01, "neighbours": 1, "spins": "opposed", "J_meV": -25.9}, {"pair": "Mn2–Mn2", "distance_Å": 3.08, "neighbours": 1, "spins": "parallel", "J_meV": -21.9}]}, "ground_state": {"method": "r²SCAN+U", "program": "dft", "energy_above_hull_meV_per_atom": 0, "magnetic_order": "antiferromagnetic"}, "notes_on_the_results": {"notes": ["In this calculation it is an insulator.", "All of one atom's couplings add up to: Mn1 +40.4, Mn2 +53.5, Mn3 +44.5 meV. In such a sum each counts as positive where it favours this order. The model fades them out between 7 and 14 Å, and each sum is of the faded ones, though the chief couplings are given whole. Couplings that aren't listed change these sums markedly. In the model, parallel spins lie 74 meV per spin above this order, with the structure held.", "Cooled in UppASD, the model ends in a spiral or canted state, 4.7 meV per spin below this order. That gain is 16.9% of the cooled state's energy. In that state the Mn2–Mn3 pairs at 3.03 Å that are opposed in this order have a mean cosine of −0.43, and the Mn1–Mn3 pairs at 3.06 Å that are parallel in this order have a mean cosine of −0.38.", "In a classical Monte Carlo (UppASD) the cooled state orders at 24 K, against 218 K in mean field. Since that state isn't the collinear order that was calculated, neither of its temperatures is given as a value. Couplings from small turns may not hold so far from the calculated order, so they suggest only that turning some spins would lower it. Its couplings of over a twentieth of the strongest join the spins only into chains. The Monte Carlo's figure then rests on what little holds the order together, and on the shape of the sample that was simulated, so it isn't given as a value. Whether and where the real crystal orders would also depend on quantum fluctuations and on the anisotropy, which is left out.", "The response is on a k-mesh of 36 points, with a smearing of 0.05 eV.", "For Cr, Mn, Fe and Ni, r²SCAN's couplings are usually too strong (judging by Alaei et al., arXiv:2504.15764). Classical spins order too low, which partly hides that in the temperature."]}, "run_times": {"this_property": ["r²SCAN single point (48 atoms, 24 k-points, spin-polarised, light settings): 69 s on 16 vCPUs (AMD EPYC).", "r²SCAN single point with exchange couplings (48 atoms, 36 k-points, spin-polarised): 23 min on 16 vCPUs (Intel Xeon).", "UppASD, classical Heisenberg Monte Carlo temperature scan with the model's ground state (12 spins and 990 couplings per cell, supercells of some thousands of spins): 18 min on 2 vCPUs (AMD EPYC).", "Together these used 7.1 vCPU-hours."]}}